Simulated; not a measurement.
{"formula": "BaPt3", "space_group": "R-3m", "property": "surface energy and work function", "of": {"face": "(1 0 -1 4)", "termination": "Pt, with BaPt at 0.77 Å beneath it as cut"}, "method": {"name": "r²SCAN on a slab", "program": "dft", "known_error": "In our r²SCAN tests, work functions were 0.2 eV too low on average and up to 0.7 (37 faces of 16 crystals), and five elements' mean surface energies within 21% of measurement; compounds' are untested."}, "notes": ["The surface stress is rough: in our test on one face of a metal, it went from 0.8 to 1.9 N/m with the mesh and the thickness.", "The cut breaks 23.1 Ba–Pt (2.97 to 3.79 Å) and 11.5 Pt–Pt (2.65 to 2.69 Å) bonds per nm², for the two new faces together.", "The slab is bare and stoichiometric. A learned potential (PET-OMat) chose its cut and starting positions, from which r²SCAN relaxed it. A reconstruction may have been missed, and no other thickness was tried.", "The values leave out spin–orbit coupling."], "caution": "Some of these results are doubtful; see the notes after them.", "structure": {"cell": {"a": 4.576, "c": 16.3}, "sites": [["Ba", "3a", 0, 0, 0], ["Pt", "3b", 0, 0, 0.5], ["Pt", "6c", 0, 0, 0.182]], "relaxed_in": "r²SCAN", "starting_structure": "a calculated one from the Alexandria database", "slab": {"atoms": 20, "thickness_A": 14.2, "surface_cell": {"a": 4.58, "b": 7.58, "gamma": 90.0}}}, "values": {"surface_energy_J_per_m2": 1.1, "work_function_eV": 3.9, "tensile_surface_stress_averaged_over_directions_N_per_m": 1.4, "outer_atoms_move_out_from_slab_middle_A": {"Pt": -0.34}}, "ground_state": {"method": "r²SCAN", "program": "dft", "energy_above_hull_meV_per_atom": 0, "magnetic_order": "none"}, "notes_on_the_results": {"notes": ["Those differ slightly, which adds to the error of any difference between the runs, and can by itself fail a check.", "The final run, on a finer mesh than the relaxation's, leaves forces of up to 0.11 eV/Å, so the moves are rough."]}, "run_times": {"this_property": ["The learned potential PET-OMat, first guess at the structure, which DFT may not use (4 atoms): 12 s on 4 vCPUs (AMD EPYC).", "The learned potential PET-OMat, screening and relaxations of candidate slabs, 3 runs (at most 112 atoms): from 29 s (1 face) to 2.4 min (13 faces) on 16 vCPUs (Intel Xeon), summing to 3.4 min.", "r²SCAN relaxation in a fixed cell, 4 runs (cell with vacuum): from 23 s (16 atoms, 64 k-points, 5 steps) to 55 s (32 atoms, 30 k-points, 6 steps) on 16 vCPUs (AMD EPYC), summing to 2.3 min.", "r²SCAN single point (24 atoms, 84 k-points, cell with vacuum): 99 s on 16 vCPUs (Intel Xeon).", "r²SCAN single point, 5 runs: from 22 s (20 atoms, 96 k-points, cell with vacuum) to 64 s (32 atoms, 63 k-points, cell with vacuum) on 16 vCPUs, summing to 3.2 min.", "r²SCAN single point, 2 runs (4 atoms): 61 s (2,448 k-points) and 1.9 min (2,208 k-points) on 4 vCPUs.", "Together these used 3.0 vCPU-hours.", "These runs were for 4 cuts of its faces together."]}}